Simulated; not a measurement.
{"formula": "Zr3FeSi3", "space_group": "C2/m", "property": "magnetic moments under pressure", "method": {"name": "r²SCAN, from cells of slightly less and more volume with the shape and atoms relaxed, at 0 K", "program": "dft", "known_error": "In our tests of r²SCAN on three strongly magnetic metals, the net moment's fall with pressure was within 12% of the measured one in two of them, but three times too small in YFe₂, and in 29 crystals whose d ln m/d ln V was 1 or more, another meta-GGA found no magnetic order in half, and typically differed by a factor of two in the rest."}, "notes": ["The remaining notes are on the crystal's structure and ground state.", "r²SCAN puts the magnetic metals Cr, Fe and Co too low in energy beside many of their compounds, so one that has been made can seem unstable, most of all where that element is among its competing phases.", "r²SCAN can give a metal moments that are too large, or that the real one lacks, and can choose the wrong order."], "caution": "The crystal's structure or ground state is in some doubt; see the notes after the results.", "structure": {"cell": {"a": 9.967, "b": 3.855, "c": 12.983, "beta": 110.49}, "sites": [["Zr", "4i", 0.0244, 0, 0.3782], ["Zr", "4i", 0.1063, 0, 0.9204], ["Zr", "4i", 0.2461, 0, 0.2261], ["Fe", "4i", 0.2646, 0, 0.5915], ["Si", "4i", 0.3661, 0, 0.4521], ["Si", "4i", 0.3858, 0, 0.9251], ["Si", "4i", 0.4613, 0, 0.7649]], "relaxed_in": "r²SCAN", "starting_structure": "a calculated one from the Alexandria database"}, "values": {"log_moment_slope_with_log_volume": 2.25, "hydrostatic_bulk_modulus_GPa": 147}, "ground_state": {"method": "r²SCAN", "program": "dft", "energy_above_hull_meV_per_atom": 9, "magnetic_order": "antiferromagnetic"}, "notes_on_the_results": {"notes": ["With 2% less and more volume (steps of 0.02 in ln V), and the shape and atoms relaxed, in the same magnetic order, the pressure changes by +3.05 and −2.82 GPa, which is a bulk modulus of 147 GPa. Each 1% of volume changes a by 0.34%, b by 0.33% and c by 0.33%, and the angles too.", "The integral of the spin density's size, which is 0.36 μB per atom, changes by −4.74% when squeezed and by +4.26% when stretched, so d ln m/d ln V is 2.25.", "The remaining notes are on the crystal's structure and ground state.", "In its magnetic order, a distortion shifts atoms by up to 0.03 Å, which is averaged out in the structure that is given."]}, "run_times": {"this_property": ["r²SCAN relaxation in a fixed cell, 9 runs (28 atoms, 192 k-points, spin-polarised): from 2.3 min (3 steps) to 3.4 min (5 steps) on 16 vCPUs (AMD EPYC), summing to 27 min."]}}